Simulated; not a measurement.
{"material": "amorphous Hf₀.₆Si₀.₄O₁.₂₂N₀.₅₂ on 4H-SiC", "family": "amorphous insulators on GaN and silicon carbide", "design": {"channel": "4H-SiC", "host": "Hf", "guest": "Si", "share": 0.4, "nitrogen": 0.3}, "what": "one periodic stack of amorphous Hf₀.₆Si₀.₄O₁.₂₂N₀.₅₂ and 4H-SiC(0001), with two interfaces", "formula": "Hf24C120H24N24O56Si136", "method": "Quenched from the melt with the learned potential PET-MAD, and partly relaxed in r²SCAN with the channel's inner planes held. The barriers use this stack's line-up, HSE06 edges for the channel, and dielectric-dependent PBE0 edges for the vibrating glass. The channel is two mirrored halves, whose backs are capped with hydrogen and face each other across a gap.", "check_against_measurements": {"summary": "Barriers for holes were compared with 18 photoemission values from three groups, mostly of simple oxides on GaN. A change of insulator within one group's values was 0.63 eV off, against 1.03 eV for predicting no change, but among the metal oxides alone it was hardly better than predicting no change. Barriers for electrons failed the same check (1.6 eV off, no better than no change), and oxynitrides, the interface's own dipole and the other properties are unchecked.", "properties": {"barrier for holes": {"bar": "missed, with an error in a change of 0.63 eV, where 0.5 was allowed and predicting no change gives 1.03", "least_change_taken_as_resolved": "0.65 eV"}}, "failed": {"barrier for electrons": "an error in a change of 1.63 eV, against a bar of 0.50 and 1.60 for predicting no change"}}, "known_limit": "Against 12 measured cases on GaN and SiC, ten of this method's conduction edges were within about 0.8 eV, as often high as low. MgO's was about 3 eV too low, and that of an oxide of Al and Ti 1.5 eV too high. So a change in the barrier for electrons between insulators was no better than predicting none.", "caveats": ["By our own rule, a cell is partly crystallised if its cations' strongest Bragg peak is over half a perfect crystal's. Glassy ones have 0.15 to 0.4 of it, and some lie between.", "The hybrid's gaps of these glasses can miss those of real films by about 2 eV either way. Silica's is 9.9 eV against a measured 8.9 (Afanas'ev and Stesmans, 2000), and MgO's barriers on GaN are 2.3 eV for holes and 0.1 for electrons, against a measured 1.2 and 2.8 (Supardan and colleagues, 2019)."], "against_photoemission": "This very pair wasn't compared. In the check's HfO₂ on 4H-SiC, the insulator's conduction edge over the channel's valence edge is 0.23 eV above one group's measured value, and the barrier for holes is 0.57 eV above one group's measured value. Nitrogen moves the valence edge, and this design may miss by another amount.", "quench_ps": 13.8, "partly_crystallised": false, "strongest_bragg_peak_of_the_cations": 0.258, "barriers_ev": {"electrons": 0.686, "holes": 1.321}, "r2scan_gap_at_one_k_point_ev": 3.021, "largest_force_left_ev_angstrom": 0.029, "structure_from_learned_potential": {"lattice_angstrom": [[9.228, 5.328, 0.0], [-9.228, 5.328, 0.0], [0.0, 0.0, 46.607]], "sites_fractional": [["Si", 0.9964, 0.5018, 0.5891], ["Si", 0.163, 0.8339, 0.5906], ["Si", 0.0005, 0.0021, 0.5871], ["Si", 0.1669, 0.335, 0.5867], ["Si", 0.3314, 0.6687, 0.5883], ["Si", 0.3351, 0.1716, 0.5888], ["Si", 0.499, 0.5027, 0.5867], ["Si", 0.6644, 0.8358, 0.5855], ["Si", 0.5017, 0.0022, 0.5884], ["Si", 0.6662, 0.3361, 0.5891], ["Si", 0.8332, 0.6668, 0.5893], ["Si", 0.8323, 0.1659, 0.5883], ["C", 0.1636, 0.6681, 0.5756], ["C", 0.3324, 0.0007, 0.5765], ["C", 0.1674, 0.1678, 0.574], ["C", 0.3325, 0.5035, 0.5736], ["C", 0.4978, 0.8357, 0.574], ["C", 0.5009, 0.3357, 0.5741], ["C", 0.6682, 0.6692, 0.5747], ["C", 0.8333, 0.0014, 0.5738], ["C", 0.6662, 0.1683, 0.5751], ["C", 0.8318, 0.5016, 0.5747], ["C", 0.999, 0.8329, 0.5754], ["C", 0.9985, 0.335, 0.5757], ["Si", 0.1657, 0.6669, 0.5346], ["Si", 0.333, 1.0, 0.5348], ["Si", 0.1672, 0.1669, 0.5338], ["Si", 0.333, 0.5006, 0.5337], ["Si", 0.4992, 0.8339, 0.5337], ["Si", 0.5002, 0.3334, 0.534], ["Si", 0.6674, 0.6667, 0.5339], ["Si", 0.8335, 0.0005, 0.5336], ["Si", 0.6663, 0.1669, 0.5343], ["Si", 0.8329, 0.5005, 0.5343], ["Si", 0.9999, 0.8325, 0.5344], ["Si", 0.9995, 0.3339, 0.5344], ["C", 0.1667, 0.5, 0.5206], ["C", 0.3333, 0.8333, 0.5206], ["C", 0.1667, 1.0, 0.5206], ["C", 0.3333, 0.3333, 0.5206], ["C", 0.5, 0.6667, 0.5206], ["C", 0.5, 0.1667, 0.5206], ["C", 0.6667, 0.5, 0.5206], ["C", 0.8333, 0.8333, 0.5206], ["C", 0.6667, 1.0, 0.5206], ["C", 0.8333, 0.3333, 0.5206], ["C", 0.0, 0.6667, 0.5206], ["C", 0.0, 0.1667, 0.5206], ["Si", 0.1667, 0.5, 0.4799], ["Si", 0.3333, 0.8333, 0.4799], ["Si", 0.1667, 1.0, 0.4799], ["Si", 0.3333, 0.3333, 0.4799], ["Si", 0.5, 0.6667, 0.4799], ["Si", 0.5, 0.1667, 0.4799], ["Si", 0.6667, 0.5, 0.4799], ["Si", 0.8333, 0.8333, 0.4799], ["Si", 0.6667, 1.0, 0.4799], ["Si", 0.8333, 0.3333, 0.4799], ["Si", 0.0, 0.6667, 0.4799], ["Si", 0.0, 0.1667, 0.4799], ["C", 0.1667, 0.6667, 0.4664], ["C", 0.3333, 0.0, 0.4664], ["C", 0.1667, 0.1667, 0.4664], ["C", 0.3333, 0.5, 0.4664], ["C", 0.5, 0.8333, 0.4664], ["C", 0.5, 0.3333, 0.4664], ["C", 0.6667, 0.6667, 0.4664], ["C", 0.8333, 0.0, 0.4664], ["C", 0.6667, 0.1667, 0.4664], ["C", 0.8333, 0.5, 0.4664], ["C", 0.0, 0.8333, 0.4664], ["C", 0.0, 0.3333, 0.4664], ["Si", 0.1667, 0.6667, 0.4259], ["Si", 0.3333, 0.0, 0.4259], ["Si", 0.1667, 0.1667, 0.4259], ["Si", 0.3333, 0.5, 0.4259], ["Si", 0.5, 0.8333, 0.4259], ["Si", 0.5, 0.3333, 0.4259], ["Si", 0.6667, 0.6667, 0.4259], ["Si", 0.8333, 0.0, 0.4259], ["Si", 0.6667, 0.1667, 0.4259], ["Si", 0.8333, 0.5, 0.4259], ["Si", 0.0, 0.8333, 0.4259], ["Si", 0.0, 0.3333, 0.4259], ["C", 1.0, 0.5, 0.4125], ["C", 0.1667, 0.8333, 0.4125], ["C", 0.0, 0.0, 0.4125], ["C", 0.1667, 0.3333, 0.4125], ["C", 0.3333, 0.6667, 0.4125], ["C", 0.3333, 0.1667, 0.4125], ["C", 0.5, 0.5, 0.4125], ["C", 0.6667, 0.8333, 0.4125], ["C", 0.5, 1.0, 0.4125], ["C", 0.6667, 0.3333, 0.4125], ["C", 0.8333, 0.6667, 0.4125], ["C", 0.8333, 0.1667, 0.4125], ["Si", 1.0, 0.5, 0.3719], ["Si", 0.1667, 0.8333, 0.3719], ["Si", 0.0, 0.0, 0.3719], ["Si", 0.1667, 0.3333, 0.3719], ["Si", 0.3333, 0.6667, 0.3719], ["Si", 0.3333, 0.1667, 0.3719], ["Si", 0.5, 0.5, 0.3719], ["Si", 0.6667, 0.8333, 0.3719], ["Si", 0.5, 1.0, 0.3719], ["Si", 0.6667, 0.3333, 0.3719], ["Si", 0.8333, 0.6667, 0.3719], ["Si", 0.8333, 0.1667, 0.3719], ["C", 0.1667, 0.6667, 0.3584], ["C", 0.3333, 0.0, 0.3584], ["C", 0.1667, 0.1667, 0.3584], ["C", 0.3333, 0.5, 0.3584], ["C", 0.5, 0.8333, 0.3584], ["C", 0.5, 0.3333, 0.3584], ["C", 0.6667, 0.6667, 0.3584], ["C", 0.8333, 0.0, 0.3584], ["C", 0.6667, 0.1667, 0.3584], ["C", 0.8333, 0.5, 0.3584], ["C", 0.0, 0.8333, 0.3584], ["C", 0.0, 0.3333, 0.3584], ["H", 0.1667, 0.6667, 0.3354], ["H", 0.3333, 0.0, 0.3354], ["H", 0.1667, 0.1667, 0.3354], ["H", 0.3333, 0.5, 0.3354], ["H", 0.5, 0.8333, 0.3354], ["H", 0.5, 0.3333, 0.3354], ["H", 0.6667, 0.6667, 0.3354], ["H", 0.8333, 0.0, 0.3354], ["H", 0.6667, 0.1667, 0.3354], ["H", 0.8333, 0.5, 0.3354], ["H", 0.0, 0.8333, 0.3354], ["H", 0.0, 0.3333, 0.3354], ["Si", 0.0035, 0.5033, 0.0025], ["Si", 0.1676, 0.8325, 0.9995], ["Si", 0.0037, 0.0054, 0.9988], ["Si", 0.1685, 0.337, 0.9991], ["Si", 0.3355, 0.6711, 0.0018], ["Si", 0.3335, 0.1678, 0.0002], ["Si", 0.5001, 0.5064, 0.9998], ["Si", 0.6653, 0.8359, 0.9995], ["Si", 0.5003, 0.0027, 0.0], ["Si", 0.6676, 0.3449, 0.9981], ["Si", 0.8361, 0.6733, 0.0011], ["Si", 0.8375, 0.1738, 0.998], ["C", 0.1687, 0.6704, 0.0147], ["C", 0.3332, 0.0007, 0.013], ["C", 0.1682, 0.1698, 0.0131], ["C", 0.3342, 0.5027, 0.0137], ["C", 0.5017, 0.8386, 0.0144], ["C", 0.4996, 0.3372, 0.0127], ["C", 0.6676, 0.6707, 0.0141], ["C", 0.835, 0.004, 0.0118], ["C", 0.6681, 0.1738, 0.0114], ["C", 0.8351, 0.5039, 0.0135], ["C", 0.004, 0.839, 0.0131], ["C", 0.0014, 0.3352, 0.0138], ["Si", 0.1672, 0.6677, 0.0547], ["Si", 0.3331, 0.9997, 0.0539], ["Si", 0.1667, 0.1671, 0.0538], ["Si", 0.3336, 0.5001, 0.054], ["Si", 0.5005, 0.8344, 0.0543], ["Si", 0.5, 0.3342, 0.0536], ["Si", 0.6665, 0.6675, 0.0541], ["Si", 0.8337, 0.0007, 0.0532], ["Si", 0.6672, 0.1684, 0.0531], ["Si", 0.833, 0.5, 0.0541], ["Si", 0.0009, 0.8346, 0.0538], ["Si", 0.0001, 0.333, 0.054], ["C", 0.1667, 0.5, 0.0674], ["C", 0.3333, 0.8333, 0.0674], ["C", 0.1667, 1.0, 0.0674], ["C", 0.3333, 0.3333, 0.0674], ["C", 0.5, 0.6667, 0.0674], ["C", 0.5, 0.1667, 0.0674], ["C", 0.6667, 0.5, 0.0674], ["C", 0.8333, 0.8333, 0.0674], ["C", 0.6667, 1.0, 0.0674], ["C", 0.8333, 0.3333, 0.0674], ["C", 0.0, 0.6667, 0.0674], ["C", 0.0, 0.1667, 0.0674], ["Si", 0.1667, 0.5, 0.108], ["Si", 0.3333, 0.8333, 0.108], ["Si", 0.1667, 1.0, 0.108], ["Si", 0.3333, 0.3333, 0.108], ["Si", 0.5, 0.6667, 0.108], ["Si", 0.5, 0.1667, 0.108], ["Si", 0.6667, 0.5, 0.108], ["Si", 0.8333, 0.8333, 0.108], ["Si", 0.6667, 1.0, 0.108], ["Si", 0.8333, 0.3333, 0.108], ["Si", 0.0, 0.6667, 0.108], ["Si", 0.0, 0.1667, 0.108], ["C", 0.1667, 0.6667, 0.1216], ["C", 0.3333, 0.0, 0.1216], ["C", 0.1667, 0.1667, 0.1216], ["C", 0.3333, 0.5, 0.1216], ["C", 0.5, 0.8333, 0.1216], ["C", 0.5, 0.3333, 0.1216], ["C", 0.6667, 0.6667, 0.1216], ["C", 0.8333, 0.0, 0.1216], ["C", 0.6667, 0.1667, 0.1216], ["C", 0.8333, 0.5, 0.1216], ["C", 0.0, 0.8333, 0.1216], ["C", 0.0, 0.3333, 0.1216], ["Si", 0.1667, 0.6667, 0.1621], ["Si", 0.3333, 0.0, 0.1621], ["Si", 0.1667, 0.1667, 0.1621], ["Si", 0.3333, 0.5, 0.1621], ["Si", 0.5, 0.8333, 0.1621], ["Si", 0.5, 0.3333, 0.1621], ["Si", 0.6667, 0.6667, 0.1621], ["Si", 0.8333, 0.0, 0.1621], ["Si", 0.6667, 0.1667, 0.1621], ["Si", 0.8333, 0.5, 0.1621], ["Si", 0.0, 0.8333, 0.1621], ["Si", 0.0, 0.3333, 0.1621], ["C", 1.0, 0.5, 0.1755], ["C", 0.1667, 0.8333, 0.1755], ["C", 0.0, 0.0, 0.1755], ["C", 0.1667, 0.3333, 0.1755], ["C", 0.3333, 0.6667, 0.1755], ["C", 0.3333, 0.1667, 0.1755], ["C", 0.5, 0.5, 0.1755], ["C", 0.6667, 0.8333, 0.1755], ["C", 0.5, 1.0, 0.1755], ["C", 0.6667, 0.3333, 0.1755], ["C", 0.8333, 0.6667, 0.1755], ["C", 0.8333, 0.1667, 0.1755], ["Si", 1.0, 0.5, 0.2161], ["Si", 0.1667, 0.8333, 0.2161], ["Si", 0.0, 0.0, 0.2161], ["Si", 0.1667, 0.3333, 0.2161], ["Si", 0.3333, 0.6667, 0.2161], ["Si", 0.3333, 0.1667, 0.2161], ["Si", 0.5, 0.5, 0.2161], ["Si", 0.6667, 0.8333, 0.2161], ["Si", 0.5, 1.0, 0.2161], ["Si", 0.6667, 0.3333, 0.2161], ["Si", 0.8333, 0.6667, 0.2161], ["Si", 0.8333, 0.1667, 0.2161], ["C", 0.1667, 0.6667, 0.2296], ["C", 0.3333, 0.0, 0.2296], ["C", 0.1667, 0.1667, 0.2296], ["C", 0.3333, 0.5, 0.2296], ["C", 0.5, 0.8333, 0.2296], ["C", 0.5, 0.3333, 0.2296], ["C", 0.6667, 0.6667, 0.2296], ["C", 0.8333, 0.0, 0.2296], ["C", 0.6667, 0.1667, 0.2296], ["C", 0.8333, 0.5, 0.2296], ["C", 0.0, 0.8333, 0.2296], ["C", 0.0, 0.3333, 0.2296], ["H", 0.1667, 0.6667, 0.2526], ["H", 0.3333, 0.0, 0.2526], ["H", 0.1667, 0.1667, 0.2526], ["H", 0.3333, 0.5, 0.2526], ["H", 0.5, 0.8333, 0.2526], ["H", 0.5, 0.3333, 0.2526], ["H", 0.6667, 0.6667, 0.2526], ["H", 0.8333, 0.0, 0.2526], ["H", 0.6667, 0.1667, 0.2526], ["H", 0.8333, 0.5, 0.2526], ["H", 0.0, 0.8333, 0.2526], ["H", 0.0, 0.3333, 0.2526], ["O", 0.8242, 0.1438, 0.623], ["O", 0.8033, 0.8829, 0.6655], ["O", 0.4404, 0.5938, 0.7143], ["Hf", 0.3166, 0.8179, 0.6516], ["N", 0.5143, 0.5302, 0.9622], ["N", 0.3155, 0.8726, 0.9066], ["Si", 0.828, 0.4877, 0.6397], ["Hf", 0.0173, 0.3497, 0.9358], ["N", 0.2485, 0.2807, 0.7244], ["Hf", 0.5007, 0.1765, 0.6514], ["Si", 0.6627, 0.4479, 0.7702], ["N", 0.8314, 0.674, 0.9645], ["Hf", 0.0048, 0.4095, 0.8632], ["Hf", 0.1412, 0.7941, 0.7183], ["N", 0.3336, 0.67, 0.9648], ["O", 0.6752, 0.1244, 0.864], ["O", 0.3644, 0.4979, 0.7643], ["Hf", 0.6409, 0.7845, 0.8846], ["Si", 0.2321, 0.3311, 0.7579], ["Si", 0.1738, 0.8955, 0.8173], ["N", 0.3497, 0.1992, 0.6256], ["O", 0.2497, 0.4072, 0.8143], ["O", 0.5271, 0.2732, 0.6926], ["Hf", 0.2166, 0.222, 0.9335], ["O", 0.4047, 0.3418, 0.8559], ["Hf", 0.8024, 0.5806, 0.8787], ["O", 0.4984, 0.0062, 0.9642], ["N", 0.7114, 0.3719, 0.741], ["O", 0.6519, 0.8315, 0.621], ["O", 0.6018, 0.1321, 0.9173], ["O", 0.6375, 0.5753, 0.6837], ["Si", 0.1775, 0.656, 0.9502], ["O", 0.2315, 0.8722, 0.7862], ["Hf", 0.9215, 0.4382, 0.7579], ["O", 0.21, 0.0591, 0.8247], ["O", 0.0032, 0.9994, 0.6217], ["O", 0.7917, 0.0577, 0.7751], ["O", 0.0931, 0.0691, 0.6838], ["O", 0.4038, 0.1053, 0.8719], ["O", 0.3474, 0.0004, 0.6701], ["O", 0.2081, 0.5371, 0.8614], ["O", 0.509, 0.0047, 0.6252], ["O", 0.4091, 0.2669, 0.913], ["O", 0.6643, 0.3835, 0.9631], ["O", 0.5498, 0.0588, 0.8072], ["Si", 0.2546, 0.7317, 0.7823], ["Si", 0.1283, 0.101, 0.7178], ["Hf", 0.3919, 0.0541, 0.9324], ["N", 0.6392, 0.5617, 0.7459], ["O", 0.868, 0.3168, 0.8993], ["N", 0.1649, 0.3313, 0.9628], ["Si", 0.696, 0.2334, 0.8895], ["O", 0.6728, 0.1406, 0.6751], ["Hf", 0.6551, 0.6673, 0.6453], ["O", 0.5164, 0.8424, 0.6728], ["N", 0.8433, 0.1823, 0.961], ["O", 0.176, 0.0216, 0.9178], ["O", 0.1858, 0.3363, 0.6215], ["O", 0.504, 0.8188, 0.8618], ["O", 0.8293, 0.4753, 0.6748], ["N", 0.9293, 0.538, 0.8491], ["Hf", 0.4357, 0.4, 0.7017], ["Hf", 0.6877, 0.0136, 0.9398], ["O", 0.5626, 0.7818, 0.7504], ["O", 0.3317, 0.1559, 0.9648], ["Si", 0.4678, 0.2805, 0.8795], ["O", 0.0987, 0.2672, 0.9077], ["N", 0.1376, 0.5684, 0.9183], ["O", 0.019, 0.004, 0.963], ["O", 0.9758, 0.5044, 0.6245], ["Hf", 0.6479, 0.1937, 0.7148], ["O", 0.7249, 0.6897, 0.8611], ["Si", 0.9544, 0.5936, 0.8143], ["O", 0.4106, 0.7755, 0.7956], ["Si", 0.6735, 0.5357, 0.9499], ["N", 0.4866, 0.5033, 0.6235], ["N", 0.8229, 0.4986, 0.789], ["O", 0.1821, 0.9907, 0.7283], ["Si", 0.5128, 0.612, 0.7475], ["N", 0.4752, 0.679, 0.9132], ["O", 0.1583, 0.8349, 0.6266], ["Hf", 0.4278, 0.7789, 0.712], ["N", 0.0629, 0.3264, 0.7675], ["O", 0.9767, 0.3152, 0.8253], ["O", 0.8503, 0.2355, 0.7322], ["O", 0.0019, 0.767, 0.815], ["N", 0.2432, 0.7294, 0.691], ["Si", 0.1073, 0.4054, 0.803], ["N", 0.6359, 0.8283, 0.9631], ["Hf", 0.0004, 0.8303, 0.9405], ["Si", 0.9193, 0.1587, 0.7532], ["O", 0.9868, 0.7638, 0.8982], ["O", 0.2276, 0.208, 0.7779], ["O", 0.3262, 0.3634, 0.6682], ["O", 0.9755, 0.6091, 0.7342], ["O", 0.9647, 0.7613, 0.6931], ["Hf", 0.3386, 0.2792, 0.8145], ["N", 0.101, 0.5705, 0.7953], ["O", 0.98, 0.0713, 0.7352], ["O", 0.3297, 0.6841, 0.6228], ["O", 0.7663, 0.9586, 0.9065], ["N", 0.2522, 0.8507, 0.8447], ["Hf", 0.4831, 0.9851, 0.8458], ["N", 0.8264, 0.6524, 0.6284], ["O", 0.5258, 0.3631, 0.7918], ["N", 0.1628, 0.8085, 0.9612], ["O", 0.7012, 0.5793, 0.9166], ["N", 0.677, 0.3421, 0.626], ["N", 0.6499, 0.3576, 0.8805], ["Hf", 0.1916, 0.9116, 0.8808], ["Si", 0.3334, 0.3474, 0.6342], ["Hf", 0.7044, 0.9968, 0.6514], ["O", 0.2683, 0.7351, 0.7469], ["Hf", 0.3098, 0.6858, 0.8907], ["O", 0.0292, 0.5149, 0.9672], ["Si", 0.4856, 0.6715, 0.9495], ["Hf", 0.5753, 0.9534, 0.7755], ["O", 0.5313, 0.0007, 0.7343], ["Hf", 0.7923, 0.568, 0.7085], ["Hf", 0.0027, 0.9063, 0.6576]]}, "structure_after_r2scan": {"lattice_angstrom": [[9.228, 5.328, 0.0], [-9.228, 5.328, 0.0], [0.0, 0.0, 46.607]], "sites_fractional": [["Si", 0.9979, 0.4995, 0.5882], ["Si", 0.164, 0.8317, 0.5904], ["Si", 0.0007, 0.9994, 0.5874], ["Si", 0.1679, 0.3321, 0.587], ["Si", 0.3317, 0.6665, 0.588], ["Si", 0.3364, 0.1679, 0.5886], ["Si", 0.4978, 0.4991, 0.5868], ["Si", 0.6641, 0.8324, 0.5855], ["Si", 0.5028, 0.9995, 0.5882], ["Si", 0.6666, 0.3331, 0.5879], ["Si", 0.8333, 0.6642, 0.589], ["Si", 0.8325, 0.1625, 0.5883], ["C", 0.1644, 0.6664, 0.5753], ["C", 0.3332, 0.9977, 0.5764], ["C", 0.1675, 0.165, 0.5741], ["C", 0.332, 0.501, 0.5737], ["C", 0.4984, 0.8332, 0.5739], ["C", 0.5008, 0.3332, 0.5737], ["C", 0.6677, 0.6661, 0.5748], ["C", 0.8335, 0.9983, 0.5739], ["C", 0.667, 0.1656, 0.5747], ["C", 0.833, 0.5, 0.5742], ["C", 0.9995, 0.8309, 0.5754], ["C", 0.9994, 0.3322, 0.5758], ["Si", 0.1659, 0.6668, 0.5345], ["Si", 0.3331, 0.9994, 0.5347], ["Si", 0.1672, 0.1663, 0.534], ["Si", 0.3329, 0.5003, 0.5337], ["Si", 0.4994, 0.8336, 0.5336], ["Si", 0.5001, 0.3332, 0.5338], ["Si", 0.6672, 0.6661, 0.5339], ["Si", 0.8335, 0.9999, 0.5337], ["Si", 0.6665, 0.1663, 0.5342], ["Si", 0.8331, 0.5004, 0.534], ["Si", 1.0, 0.8322, 0.5344], ["Si", 0.9998, 0.3331, 0.5344], ["C", 0.1667, 0.5, 0.5206], ["C", 0.3333, 0.8333, 0.5206], ["C", 0.1667, 1.0, 0.5206], ["C", 0.3333, 0.3333, 0.5206], ["C", 0.5, 0.6667, 0.5206], ["C", 0.5, 0.1667, 0.5206], ["C", 0.6667, 0.5, 0.5206], ["C", 0.8333, 0.8333, 0.5206], ["C", 0.6667, 1.0, 0.5206], ["C", 0.8333, 0.3333, 0.5206], ["C", 0.0, 0.6667, 0.5206], ["C", 0.0, 0.1667, 0.5206], ["Si", 0.1667, 0.5, 0.4799], ["Si", 0.3333, 0.8333, 0.4799], ["Si", 0.1667, 1.0, 0.4799], ["Si", 0.3333, 0.3333, 0.4799], ["Si", 0.5, 0.6667, 0.4799], ["Si", 0.5, 0.1667, 0.4799], ["Si", 0.6667, 0.5, 0.4799], ["Si", 0.8333, 0.8333, 0.4799], ["Si", 0.6667, 1.0, 0.4799], ["Si", 0.8333, 0.3333, 0.4799], ["Si", 0.0, 0.6667, 0.4799], ["Si", 0.0, 0.1667, 0.4799], ["C", 0.1667, 0.6667, 0.4664], ["C", 0.3333, 0.0, 0.4664], ["C", 0.1667, 0.1667, 0.4664], ["C", 0.3333, 0.5, 0.4664], ["C", 0.5, 0.8333, 0.4664], ["C", 0.5, 0.3333, 0.4664], ["C", 0.6667, 0.6667, 0.4664], ["C", 0.8333, 0.0, 0.4664], ["C", 0.6667, 0.1667, 0.4664], ["C", 0.8333, 0.5, 0.4664], ["C", 0.0, 0.8333, 0.4664], ["C", 0.0, 0.3333, 0.4664], ["Si", 0.1667, 0.6667, 0.4259], ["Si", 0.3333, 0.0, 0.4259], ["Si", 0.1667, 0.1667, 0.4259], ["Si", 0.3333, 0.5, 0.4259], ["Si", 0.5, 0.8333, 0.4259], ["Si", 0.5, 0.3333, 0.4259], ["Si", 0.6667, 0.6667, 0.4259], ["Si", 0.8333, 0.0, 0.4259], ["Si", 0.6667, 0.1667, 0.4259], ["Si", 0.8333, 0.5, 0.4259], ["Si", 0.0, 0.8333, 0.4259], ["Si", 0.0, 0.3333, 0.4259], ["C", 1.0, 0.5, 0.4125], ["C", 0.1667, 0.8333, 0.4125], ["C", 0.0, 0.0, 0.4125], ["C", 0.1667, 0.3333, 0.4125], ["C", 0.3333, 0.6667, 0.4125], ["C", 0.3333, 0.1667, 0.4125], ["C", 0.5, 0.5, 0.4125], ["C", 0.6667, 0.8333, 0.4125], ["C", 0.5, 1.0, 0.4125], ["C", 0.6667, 0.3333, 0.4125], ["C", 0.8333, 0.6667, 0.4125], ["C", 0.8333, 0.1667, 0.4125], ["Si", 1.0, 0.5, 0.3719], ["Si", 0.1667, 0.8333, 0.3719], ["Si", 0.0, 0.0, 0.3719], ["Si", 0.1667, 0.3333, 0.3719], ["Si", 0.3333, 0.6667, 0.3719], ["Si", 0.3333, 0.1667, 0.3719], ["Si", 0.5, 0.5, 0.3719], ["Si", 0.6667, 0.8333, 0.3719], ["Si", 0.5, 1.0, 0.3719], ["Si", 0.6667, 0.3333, 0.3719], ["Si", 0.8333, 0.6667, 0.3719], ["Si", 0.8333, 0.1667, 0.3719], ["C", 0.1667, 0.6667, 0.3584], ["C", 0.3333, 0.0, 0.3584], ["C", 0.1667, 0.1667, 0.3584], ["C", 0.3333, 0.5, 0.3584], ["C", 0.5, 0.8333, 0.3584], ["C", 0.5, 0.3333, 0.3584], ["C", 0.6667, 0.6667, 0.3584], ["C", 0.8333, 0.0, 0.3584], ["C", 0.6667, 0.1667, 0.3584], ["C", 0.8333, 0.5, 0.3584], ["C", 0.0, 0.8333, 0.3584], ["C", 0.0, 0.3333, 0.3584], ["H", 0.1667, 0.6667, 0.3354], ["H", 0.3333, 0.0, 0.3354], ["H", 0.1667, 0.1667, 0.3354], ["H", 0.3333, 0.5, 0.3354], ["H", 0.5, 0.8333, 0.3354], ["H", 0.5, 0.3333, 0.3354], ["H", 0.6667, 0.6667, 0.3354], ["H", 0.8333, 0.0, 0.3354], ["H", 0.6667, 0.1667, 0.3354], ["H", 0.8333, 0.5, 0.3354], ["H", 0.0, 0.8333, 0.3354], ["H", 0.0, 0.3333, 0.3354], ["Si", 0.0015, 0.4999, 0.0027], ["Si", 0.1668, 0.8293, 0.9995], ["Si", 0.0026, 0.0018, 0.9986], ["Si", 0.1673, 0.3336, 0.9991], ["Si", 0.3339, 0.6675, 0.0023], ["Si", 0.3321, 0.1639, 0.0002], ["Si", 0.4988, 0.5025, 0.0001], ["Si", 0.6621, 0.8309, 0.9995], ["Si", 0.4992, 0.9991, 0.0005], ["Si", 0.666, 0.342, 0.998], ["Si", 0.8339, 0.6693, 0.0011], ["Si", 0.8349, 0.1697, 0.9978], ["C", 0.1669, 0.6673, 0.0149], ["C", 0.3323, 0.9977, 0.0132], ["C", 0.1668, 0.1663, 0.0131], ["C", 0.333, 0.4996, 0.014], ["C", 0.5003, 0.8355, 0.0147], ["C", 0.498, 0.3336, 0.0127], ["C", 0.6664, 0.6675, 0.0143], ["C", 0.8336, 0.0002, 0.0115], ["C", 0.6667, 0.1713, 0.0113], ["C", 0.8337, 0.5008, 0.0136], ["C", 0.0028, 0.8358, 0.0128], ["C", 0.9998, 0.3321, 0.0137], ["Si", 0.167, 0.6673, 0.0548], ["Si", 0.3327, 0.999, 0.0539], ["Si", 0.1664, 0.1665, 0.0537], ["Si", 0.3333, 0.4994, 0.0541], ["Si", 0.5003, 0.8338, 0.0545], ["Si", 0.4996, 0.3334, 0.0536], ["Si", 0.6664, 0.6671, 0.0542], ["Si", 0.8335, 0.9999, 0.0531], ["Si", 0.6669, 0.1682, 0.0531], ["Si", 0.8326, 0.4994, 0.0541], ["Si", 0.0008, 0.8341, 0.0538], ["Si", 0.9997, 0.3323, 0.054], ["C", 0.1667, 0.5, 0.0674], ["C", 0.3333, 0.8333, 0.0674], ["C", 0.1667, 1.0, 0.0674], ["C", 0.3333, 0.3333, 0.0674], ["C", 0.5, 0.6667, 0.0674], ["C", 0.5, 0.1667, 0.0674], ["C", 0.6667, 0.5, 0.0674], ["C", 0.8333, 0.8333, 0.0674], ["C", 0.6667, 1.0, 0.0674], ["C", 0.8333, 0.3333, 0.0674], ["C", 0.0, 0.6667, 0.0674], ["C", 0.0, 0.1667, 0.0674], ["Si", 0.1667, 0.5, 0.108], ["Si", 0.3333, 0.8333, 0.108], ["Si", 0.1667, 1.0, 0.108], ["Si", 0.3333, 0.3333, 0.108], ["Si", 0.5, 0.6667, 0.108], ["Si", 0.5, 0.1667, 0.108], ["Si", 0.6667, 0.5, 0.108], ["Si", 0.8333, 0.8333, 0.108], ["Si", 0.6667, 1.0, 0.108], ["Si", 0.8333, 0.3333, 0.108], ["Si", 0.0, 0.6667, 0.108], ["Si", 0.0, 0.1667, 0.108], ["C", 0.1667, 0.6667, 0.1216], ["C", 0.3333, 0.0, 0.1216], ["C", 0.1667, 0.1667, 0.1216], ["C", 0.3333, 0.5, 0.1216], ["C", 0.5, 0.8333, 0.1216], ["C", 0.5, 0.3333, 0.1216], ["C", 0.6667, 0.6667, 0.1216], ["C", 0.8333, 0.0, 0.1216], ["C", 0.6667, 0.1667, 0.1216], ["C", 0.8333, 0.5, 0.1216], ["C", 0.0, 0.8333, 0.1216], ["C", 0.0, 0.3333, 0.1216], ["Si", 0.1667, 0.6667, 0.1621], ["Si", 0.3333, 0.0, 0.1621], ["Si", 0.1667, 0.1667, 0.1621], ["Si", 0.3333, 0.5, 0.1621], ["Si", 0.5, 0.8333, 0.1621], ["Si", 0.5, 0.3333, 0.1621], ["Si", 0.6667, 0.6667, 0.1621], ["Si", 0.8333, 0.0, 0.1621], ["Si", 0.6667, 0.1667, 0.1621], ["Si", 0.8333, 0.5, 0.1621], ["Si", 0.0, 0.8333, 0.1621], ["Si", 0.0, 0.3333, 0.1621], ["C", 1.0, 0.5, 0.1755], ["C", 0.1667, 0.8333, 0.1755], ["C", 0.0, 0.0, 0.1755], ["C", 0.1667, 0.3333, 0.1755], ["C", 0.3333, 0.6667, 0.1755], ["C", 0.3333, 0.1667, 0.1755], ["C", 0.5, 0.5, 0.1755], ["C", 0.6667, 0.8333, 0.1755], ["C", 0.5, 1.0, 0.1755], ["C", 0.6667, 0.3333, 0.1755], ["C", 0.8333, 0.6667, 0.1755], ["C", 0.8333, 0.1667, 0.1755], ["Si", 1.0, 0.5, 0.2161], ["Si", 0.1667, 0.8333, 0.2161], ["Si", 0.0, 0.0, 0.2161], ["Si", 0.1667, 0.3333, 0.2161], ["Si", 0.3333, 0.6667, 0.2161], ["Si", 0.3333, 0.1667, 0.2161], ["Si", 0.5, 0.5, 0.2161], ["Si", 0.6667, 0.8333, 0.2161], ["Si", 0.5, 1.0, 0.2161], ["Si", 0.6667, 0.3333, 0.2161], ["Si", 0.8333, 0.6667, 0.2161], ["Si", 0.8333, 0.1667, 0.2161], ["C", 0.1667, 0.6667, 0.2296], ["C", 0.3333, 0.0, 0.2296], ["C", 0.1667, 0.1667, 0.2296], ["C", 0.3333, 0.5, 0.2296], ["C", 0.5, 0.8333, 0.2296], ["C", 0.5, 0.3333, 0.2296], ["C", 0.6667, 0.6667, 0.2296], ["C", 0.8333, 0.0, 0.2296], ["C", 0.6667, 0.1667, 0.2296], ["C", 0.8333, 0.5, 0.2296], ["C", 0.0, 0.8333, 0.2296], ["C", 0.0, 0.3333, 0.2296], ["H", 0.1667, 0.6667, 0.2526], ["H", 0.3333, 0.0, 0.2526], ["H", 0.1667, 0.1667, 0.2526], ["H", 0.3333, 0.5, 0.2526], ["H", 0.5, 0.8333, 0.2526], ["H", 0.5, 0.3333, 0.2526], ["H", 0.6667, 0.6667, 0.2526], ["H", 0.8333, 0.0, 0.2526], ["H", 0.6667, 0.1667, 0.2526], ["H", 0.8333, 0.5, 0.2526], ["H", 0.0, 0.8333, 0.2526], ["H", 0.0, 0.3333, 0.2526], ["O", 0.824, 0.1374, 0.623], ["O", 0.8044, 0.8715, 0.6651], ["O", 0.4248, 0.5622, 0.7144], ["Hf", 0.3223, 0.8164, 0.6516], ["N", 0.5125, 0.525, 0.9627], ["N", 0.3137, 0.8572, 0.906], ["Si", 0.8296, 0.4831, 0.6379], ["Hf", 0.0143, 0.3437, 0.9363], ["N", 0.2428, 0.2435, 0.7249], ["Hf", 0.5122, 0.1755, 0.6514], ["Si", 0.6469, 0.41, 0.771], ["N", 0.8292, 0.6688, 0.9644], ["Hf", 0.9768, 0.3651, 0.862], ["Hf", 0.1236, 0.7536, 0.7188], ["N", 0.3298, 0.6629, 0.9655], ["O", 0.6846, 0.1303, 0.8644], ["O", 0.3521, 0.4626, 0.7641], ["Hf", 0.6361, 0.7541, 0.8877], ["Si", 0.2209, 0.2944, 0.7581], ["Si", 0.1778, 0.861, 0.8183], ["N", 0.3544, 0.1913, 0.6254], ["O", 0.2316, 0.37, 0.8141], ["O", 0.546, 0.2734, 0.6935], ["Hf", 0.1961, 0.1962, 0.9349], ["O", 0.3856, 0.3167, 0.8563], ["Hf", 0.7982, 0.5631, 0.8785], ["O", 0.4956, 0.9961, 0.9646], ["N", 0.6859, 0.3108, 0.7465], ["O", 0.6507, 0.8246, 0.6209], ["O", 0.5905, 0.1146, 0.9173], ["O", 0.6307, 0.562, 0.6832], ["Si", 0.1767, 0.6505, 0.9506], ["O", 0.2316, 0.8359, 0.7869], ["Hf", 0.9032, 0.3984, 0.7582], ["O", 0.211, 0.0245, 0.8253], ["O", 0.0019, 0.9921, 0.6221], ["O", 0.7801, 0.0228, 0.7732], ["O", 0.0977, 0.0377, 0.6833], ["O", 0.3994, 0.0894, 0.872], ["O", 0.3674, 0.0005, 0.6714], ["O", 0.1792, 0.4969, 0.8629], ["O", 0.5117, 0.0011, 0.6249], ["O", 0.3881, 0.2457, 0.9134], ["O", 0.663, 0.3812, 0.9628], ["O", 0.5428, 0.0131, 0.8092], ["Si", 0.2433, 0.6895, 0.7815], ["Si", 0.1216, 0.065, 0.7176], ["Hf", 0.3783, 0.0309, 0.9338], ["N", 0.6164, 0.5121, 0.7441], ["O", 0.8592, 0.3161, 0.9012], ["N", 0.1623, 0.3243, 0.9627], ["Si", 0.6872, 0.2268, 0.8914], ["O", 0.6761, 0.129, 0.6751], ["Hf", 0.6497, 0.6592, 0.6459], ["O", 0.5176, 0.8247, 0.6732], ["N", 0.8371, 0.1738, 0.9608], ["O", 0.1669, 1.0, 0.9173], ["O", 0.1888, 0.3297, 0.6218], ["O", 0.5122, 0.8046, 0.8636], ["O", 0.8301, 0.4616, 0.6724], ["N", 0.9101, 0.5021, 0.8484], ["Hf", 0.4295, 0.3747, 0.703], ["Hf", 0.6829, 0.0035, 0.94], ["O", 0.5606, 0.7486, 0.75], ["O", 0.3257, 0.1455, 0.965], ["Si", 0.4519, 0.2618, 0.8806], ["O", 0.0775, 0.2416, 0.909], ["N", 0.137, 0.5616, 0.9192], ["O", 0.0205, 0.9988, 0.9623], ["O", 0.9792, 0.5032, 0.6235], ["Hf", 0.6329, 0.156, 0.7159], ["O", 0.7203, 0.6684, 0.8605], ["Si", 0.9425, 0.5626, 0.814], ["O", 0.3994, 0.7266, 0.7931], ["Si", 0.6702, 0.533, 0.9499], ["N", 0.4855, 0.4957, 0.6237], ["N", 0.8138, 0.4795, 0.7881], ["O", 0.1681, 0.9504, 0.7293], ["Si", 0.5007, 0.5772, 0.7473], ["N", 0.4592, 0.6574, 0.9136], ["O", 0.1596, 0.8326, 0.6269], ["Hf", 0.4201, 0.7518, 0.7116], ["N", 0.0499, 0.2885, 0.7665], ["O", 0.955, 0.2768, 0.8234], ["O", 0.839, 0.1992, 0.7299], ["O", 0.0045, 0.7386, 0.816], ["N", 0.2409, 0.7185, 0.6901], ["Si", 0.0902, 0.3675, 0.8023], ["N", 0.6297, 0.8196, 0.9631], ["Hf", 0.9951, 0.8176, 0.9397], ["Si", 0.908, 0.1236, 0.7513], ["O", 0.9837, 0.7439, 0.898], ["O", 0.215, 0.1721, 0.7786], ["O", 0.3271, 0.3423, 0.6686], ["O", 0.9547, 0.5582, 0.7313], ["O", 0.9506, 0.7335, 0.6932], ["Hf", 0.325, 0.2451, 0.8153], ["N", 0.0861, 0.5327, 0.7947], ["O", 0.9697, 0.0371, 0.7333], ["O", 0.3308, 0.682, 0.6225], ["O", 0.7575, 0.9365, 0.9072], ["N", 0.2563, 0.8203, 0.8463], ["Hf", 0.4892, 0.9695, 0.8492], ["N", 0.8261, 0.6483, 0.6284], ["O", 0.5135, 0.3333, 0.7935], ["N", 0.1645, 0.8064, 0.9608], ["O", 0.6967, 0.5848, 0.9163], ["N", 0.6791, 0.3381, 0.6247], ["N", 0.6344, 0.346, 0.883], ["Hf", 0.1901, 0.8948, 0.8804], ["Si", 0.3348, 0.3367, 0.6345], ["Hf", 0.7096, 0.9891, 0.6514], ["O", 0.2493, 0.6921, 0.7458], ["Hf", 0.297, 0.6626, 0.889], ["O", 0.0259, 0.5114, 0.9673], ["Si", 0.478, 0.661, 0.9498], ["Hf", 0.5637, 0.9134, 0.7758], ["O", 0.5166, 0.9608, 0.7348], ["Hf", 0.7815, 0.5404, 0.7057], ["Hf", 0.9986, 0.8828, 0.6557]]}, "definitions": "The barrier for holes is the channel's valence edge less the insulator's, and that for electrons is the insulator's conduction edge less the channel's. By our own rule, the glass's valence edge passes over one filled level for every 20 anions, which in oxides usually puts it 0.2 to 0.7 eV under the highest, and with nitrogen can put it further. Its conduction edge passes over up to as many empty levels that are spread over fewer than ten atoms.", "run_times": ["r²SCAN and HSE06 on the channel's crystal (8 atoms): 8 s on 16 vCPUs (Intel Xeon).", "melt, quench and vibrations of the glass with PET-MAD, 6 runs (110 atoms): 1,594 to 2,235 s each on 4 vCPUs (AMD EPYC).", "r²SCAN relaxation of the glass in the DFT code, 6 runs (110 atoms): 132 to 493 s each on 16 vCPUs (AMD EPYC, Intel Xeon).", "levels of the glass in the DFT code, once with HSE06 and twice with dielectric-dependent PBE0, 6 runs (110 atoms): 408 to 631 s each on 16 vCPUs (AMD EPYC, Intel Xeon).", "melt and quench of the insulator on the channel with PET-MAD, 10 runs (288 atoms): 636 to 1,786 s each on 16 vCPUs (AMD EPYC, Intel Xeon).", "r²SCAN relaxation of the stack in the DFT code, 10 runs (384 atoms): 231 to 625 s each on 16 vCPUs (AMD EPYC, Intel Xeon)."]}